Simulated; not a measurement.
{"formula": "GdFeO3", "space_group": "Pnma", "property": "a calculation that gave no result", "of": {"calculation": "magnetocrystalline anisotropy", "settings": {"functional": "r2SCAN", "self-consistent": true}}, "method": {"name": "magnetocrystalline anisotropy, for the crystal as relaxed in r²SCAN+U (U = 2.5 eV on Fe)", "program": "dft"}, "notes": ["The remaining notes are on the crystal's structure and ground state.", "In our tests on oxides, the gap in r²SCAN with a U missed measured ones by 0.5 eV on average, and was about as often too wide as too narrow.", "r²SCAN+U can choose the wrong magnetic order, or give one to a crystal that really has none."], "caution": "The crystal's structure or ground state is in some doubt; see the notes after the results.", "structure": {"cell": {"a": 5.619, "b": 7.684, "c": 5.347}, "sites": [["Gd", "4c", 0.0638, 0.25, 0.4831], ["Fe", "4a", 0, 0, 0], ["O", "4c", 0.4653, 0.25, 0.6039], ["O", "8d", 0.1987, 0.554, 0.6967]], "relaxed_in": "r²SCAN+U (U = 2.5 eV on Fe)", "starting_structure": "a measured one from the Crystallography Open Database"}, "ground_state": {"method": "r²SCAN+U", "program": "dft", "energy_above_hull_meV_per_atom": 0, "magnetic_order": "antiferromagnetic", "kind_of_order_is_decided_in_this_method": false}, "notes_on_the_results": {"notes": ["The anisotropy is not settled, since the spins' response to spin–orbit coupling comes out unstable. An unstable response may be the method's fault, or the calculated collinear order may be no minimum.", "The remaining notes are on the crystal's structure and ground state.", "Learned potentials relaxed some other structures of this formula and put them higher, and DFT didn't calculate them, so one may still be lower.", "The magnetic order is undecided, since the lowest states are too close to rank with confidence."]}, "run_times": {"this_calculation": ["r²SCAN single point with force-theorem magnetic anisotropy, stopped by an error, 3 runs (20 atoms, 54 k-points, spin-polarised): 62 s to 1.9 min each on 16 vCPUs (AMD EPYC), summing to 4.0 min."]}}